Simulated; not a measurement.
{"formula": "Y2Pt6P", "space_group": "R-3m", "property": "optical response and colour of a metal", "method": {"name": "r²SCAN", "program": "dft", "known_error": "In our tests on 21 metals, its reflectance near 633 nm missed the measured one by 4 percentage points in the median, but by 19 to 28 in copper, TiN and AuAl₂, and in an earlier test by 38 in VN."}, "notes": ["The spectrum is that of independent particles, without local fields or spin–orbit coupling. The free electrons' damping isn't calculated, but taken as 0.1 eV. The transitions between bands are smeared by 0.1 eV, and their lifetimes, which would smooth peaks and dips, are left out.", "A reflectance is a flat surface's at normal incidence, and the colour is that of its mirror reflection in daylight. They and ε are means over polarisations. The film is free-standing and has that mean ε, and the sunlight is AM1.5G. The sphere is far smaller than the wavelength, and a value for a range is a mean over photon energy.", "The lowest plasmon is taken as the first energy at which ε₁ rises through zero with an ε₂ under 2, or under 5 if that zero is sharp."], "values": {"unscreened_plasma_energy_of_free_electrons_eV": 4.52, "least_unscreened_plasma_energy_over_polarisations_eV": 3.95, "polarisation_of_plasmon_and_onset": "along c", "lowest_plasmon_eV": null, "interband_onset_eV": null, "reflectance_percent": {"450 nm": 57, "550 nm": 59, "633 nm": 60, "650 nm": 61}, "permittivity_at_633_nm": {"ε1": -4.2, "ε2": 24}, "interband_ε2": {"0.5 eV": 56, "0.75 eV": 47, "1 eV": 41, "1.25 eV": 31, "1.5 eV": 27, "2 eV": 23, "3 eV": 12, "5 eV": 7.4}, "plasmonic_quality_−ε1/ε2_at_633_nm": 0.17, "colour_CIELAB": {"L*": 81, "a*": 0, "b*": 2, "C*": 2}, "sunlight_absorbed_by_an_opaque_piece_percent": 38, "daylight_through_a_10_nm_film_percent": 20, "width_of_hyperbolic_range_eV": 0.0, "absorption_of_a_small_sphere_in_water_um2_per_um3": {"400 to 700 nm": 15, "700 to 1350 nm": 4.3}, "mean_interband_ε2_from_800_to_2500_nm": 40}, "structure": {"cell": {"a": 5.631, "c": 17.12}, "sites": [["Y", "6c", 0, 0, 0.2793], ["Pt", "18h", 0.1664, 0.8336, 0.5665], ["P", "3a", 0, 0, 0]], "relaxed_in": "r²SCAN", "starting_structure": "a guess, made by putting other elements into another crystal's structure, and relaxing or resizing it with learned potentials"}, "ground_state": {"method": "r²SCAN", "program": "dft", "energy_above_hull_meV_per_atom": 0, "magnetic_order": "none"}, "notes_on_the_results": {"notes": ["The free electrons' plasma energy is 4.52 eV (3.9 across c and 5.5 along c). The plasmon is given for light polarised along c, where the crystal conducts best. That polarisation's ε₁ first rises through zero at 4.28 eV, but with an ε₂ of 7.3 that is too damped to count as a plasmon. That polarisation has no plasmon up to 24 eV.", "For light polarised along c, the ε₂ of the transitions between bands is already over 1 at 0.3 eV, the lowest energy that is looked at, so no onset is given.", "At 633 nm, depending on the polarisation, it reflects 59% across c and 63% along c, a contrast of 4 points.", "The absorption of a small sphere of it in water has no strong, clear peak between 0.5 and 5 eV, but rises to 63 μm² per μm³ by 5 eV. The sphere's plasmon needs ε₁ near −3.5 and a small ε₂.", "From 4.93 eV to 6.14 eV, ε₁ is negative for one polarisation and positive for another, and that is the widest of several such stretches. But to count as hyperbolic it has to be larger in size than ε₂ in both, and no such range is 0.05 eV wide. Within that stretch it comes nearest at 5.30 eV, where ε is −0.92 + 6.7i across c and 0.84 + 6.0i along c."]}, "run_times": {"this_property": ["r²SCAN single point with independent-particle optics (9 atoms, 432 k-points, 87 empty bands, k·p interpolation between the k-points): 32 min on 4 vCPUs (AMD EPYC)."]}}